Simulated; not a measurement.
{"formula": "Sr(PF6)2", "space_group": "P-4m2", "property": "band gap under pressure", "method": {"name": "r²SCAN+rVV10, from cells of slightly less and more volume with the shape and atoms relaxed, at 0 K", "program": "dft", "known_error": "In our tests of r²SCAN on nine mostly stiff crystals without moments, the gap's dE/d ln V was on average 1.0 eV from the measured one and its dE/dP 7 meV per GPa, though a soft crystal's error per GPa can be many times that."}, "notes": ["Its molecules, chains or layers are only weakly bound to one another, so the modulus, and any slope per GPa, is rough.", "The remaining notes are on the crystal's structure and ground state.", "The gap of a halide in r²SCAN+rVV10 is typically 25 to 35% too narrow, by our tests."], "caution": "Some of these results are doubtful; see the notes after them.", "values": {"gap_slope_with_pressure_meV_per_GPa": 43.6, "gap_slope_with_log_volume_eV": -0.77, "least_direct_gap_slope_with_log_volume_eV": -0.76, "hydrostatic_bulk_modulus_GPa": 17.7}, "structure": {"cell": {"a": 5.287, "c": 7.304}, "sites": [["Sr", "1a", 0, 0, 0], ["P", "2g", 0, 0.5, 0.2646], ["F", "2g", 0, 0.5, 0.0315], ["F", "2g", 0, 0.5, 0.4773], ["F", "8l", 0.2143, 0.2824, 0.2514]], "relaxed_in": "r²SCAN+rVV10", "starting_structure": "a calculated one, made by putting other elements into a structure from the Materials Project or the Crystallography Open Database and relaxing it with the learned potential PET-OMat"}, "ground_state": {"method": "r²SCAN+rVV10", "program": "dft", "energy_above_hull_meV_per_atom": 3, "band_gap_eV": 8.64, "magnetic_order": "none"}, "notes_on_the_results": {"notes": ["With 2% less and more volume (steps of 0.02 in ln V), and the shape and atoms relaxed, the pressure changes by +0.39 and −0.31 GPa, which is a bulk modulus of 17.7 GPa. Each 1% of volume changes a by 0.27% and c by 0.46%.", "The r²SCAN+rVV10 gap changes by +17 meV when squeezed and by −13 meV when stretched, so dE/d ln V is −0.77 eV and dE/dP is 43.6 meV per GPa.", "The least direct gap changes by +17 meV when squeezed and by −13 meV when stretched, so its dE/d ln V is −0.76 eV and its dE/dP is 42.9 meV per GPa.", "A slope of under 1 eV in the volume is within the method's error, so even its sign is unsure."]}, "run_times": {"this_property": ["r²SCAN+rVV10 relaxation in a fixed cell, 7 runs (15 atoms, 245 k-points): from 8 s (1 step) to 21 s (5 steps) on 16 vCPUs (AMD EPYC), summing to 1.7 min.", "r²SCAN+rVV10 single point with band energies, 3 runs (15 atoms, bands at 30 k-points): from 13 s (54 k-points) to 14 s (75 k-points) on 4 vCPUs (AMD EPYC), summing to 41 s.", "Together these used 29 vCPU-minutes."]}}